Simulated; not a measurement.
{"what": "the O 1s, Ti 2p and N 1s XPS lines at a defect", "defect": "O in place of N", "place": "4.2 Å inside the electrode from interface 1", "stack": "amorphous Al₂O₃ between TiN(001) electrodes", "model": "The clean cell has 300 atoms and an area of 116 Å², with sides of 10.8 and 10.8 Å. It repeats the electrode and the oxide with no vacuum, so it's a shorted capacitor with two interfaces, whose outer planes of metal are 17.5 Å apart. The electrode is 5 atomic planes of rock-salt TiN(001). It has r²SCAN's lattice. The oxide has its exact formula, with no further oxygen for the electrode. So thin a glass lies partly in layers along the electrodes. In r²SCAN this glass's bands lie about 0.6 eV lower in its middle than near its faces, which a charged defect feels. The learned potential PET-MAD melted the oxide and cooled it over 19 ps to its bulk's density, with springs that kept the electrode whole and the layers from mixing. r²SCAN took one of 3 such stacks, in which less space charge was frozen than in the lowest, tried 14 local disturbances on it (none of the last round lowered it by over 0.06 eV), and relaxed its atoms and period. It is one model, and a real interface has many structures. A barrier comes from a straight line through the oxide's inner potentials, extended towards the metal, though in a glass they can bend. ", "method": "XPS binding energies by ΔSCF in VASP 6.6.1, with plane waves to 420 eV and PAW potentials, in the meta-GGA r²SCAN, the meta-GGA LAK and the GGA PBEsol, each self-consistent. A binding energy is the total energy with one core electron taken from one atom, less the ground state's, with the atoms held. The valence electrons relax about the hole. The hole is spherical and has no spin, and the other core electrons are frozen, so there are no multiplets, spin–orbit splittings, satellites or widths. The structures were relaxed beforehand in our DFT code's r²SCAN. The runs have the one k-point (¼, ¼, 0), 0.2 eV of Gaussian smearing and no spin. The electron goes to the Fermi level, so the cell stays neutral. The hole's periodic images are removed by this study's own model of a Gaussian charge between grounded plates, with the oxide's calculated optical permittivity. The metal's electrons screen the hole, partly on its own atom, whose gain is counted in the bands within about 1 eV of the Fermi level. Holes are made only in the metal and within about 5.5 Å of it, since in so small a cell a further one and its images can pull the oxide's conduction band down to the Fermi level. The defect has the lowest form that a search found near its site, from starts that were built by rule or proposed by learned potentials. It's named as it was built, and its bonds show what it became. Only a few of the added and near atoms have a hole. Most near ones were picked for a bond to an added atom or for the largest change of their potential in our DFT code, so they aren't typical. The Fermi level sets its charge. Its own images are removed by that model too, with the static permittivity and a charge that is fitted to the far atoms' levels. The PAW files are Al_GW, N, O and Ti_sv. Where mixing didn't settle, a run went on by direct minimisation, and any error from FEXCP is that first try's.", "known_errors": "Against measurements, this study's HSE06 values (r²SCAN's at metals) were off on average by 0.32 eV (28.4%) in 55 shifts of atoms at interfaces or defects (with the right sign in 50 of the 51 of 0.3 eV or more), 0.33 eV (12.1%) in 16 shifts between layers (with the right sign in 16 of the 16 of 0.3 eV or more) and 0.42 eV (42% of a typical shift of 1 eV) in 38 lines counted from another element's or from a metal's Fermi level. Our marks are 25% with nine right signs in ten for each of the first two groups, and 0.5 eV for the third. By those, the first misses. Without GeO₂'s values, whose miss led us to change Ge's PAW file, the first group was 0.29 eV (26.6%) off, and the first misses. 49 more measured values have no calculated one. A measured peak's assignment to a bonding is itself often inferred, and some were measured on another shell, as Ga's and Ge's 3d. Of the shifts in the first two groups, O's 12 were 0.50 eV (32.1%) off. As a test of the frozen core, HSE06's shifts between gas molecules were set against all-electron ΔSCF in PySCF: O 1s was, on average over 15 shifts, 0.02 eV (1%) off; Ti 2p was, in one shift, 0.29 eV (7%) too large; N 1s was, on average over 5 shifts, 0.07 eV (2%) off. The oxide's binding energies include this model's interface dipole, and are probably too high: against 18 measurements, such stacks' barriers for electrons in our DFT code's HSE06 were 0.8 eV off on average (25%) with oxidised interfaces and 1.3 eV (42%) with stoichiometric ones, mostly too low. In r²SCAN, in two stacks on Ru, a 4 × 4 mesh of k-points lowered the metal's line by 0.12 to 0.13 eV, which can be most of a metal atom's shift, and six of the oxide's by up to 0.06 eV (6% of a shift of 1 eV). In four stacks, twice the area moved eight of the oxide's lines by −0.07 to +0.12 eV. It raised most those whose hole draws part of an electron into the oxide, as happens where the barrier is low. ", "notes": ["In r²SCAN this glass's bands lie about 0.6 eV lower in its middle than near its faces, which a charged defect feels. ", "No value is given where the hole and its periodic images pull an empty level of the oxide down to the Fermi level, and so draw electrons from the metal, which sudden photoemission need not do. That is so in r²SCAN, LAK and PBEsol for O131 in the clean stack."], "conventions": "A shift is positive where the binding energy is higher, and counts from a layer's mean line in the clean stack: O 1s from that of the amorphous Al₂O₃ and Ti 2p and N 1s from that of the electrode. A mean line is that of the layer's regular inner atoms, with their mean initial state and the mean screening of up to three of them. In the oxide they are those 3 to 5.5 Å from the metal, which screens them more than it would a thick film, and so unevenly that this zero is uncertain by a few tenths of an eV. A shift's initial-state part is that of the core's Kohn–Sham level in the ground state, and its final-state part is the rest, which comes from how the hole is screened. Each binding energy is calculated as a difference from the same line in a gas, and put on an absolute scale by the measured O 1s at 539.9 eV in H₂O (as given in Huang, J. Chem. Theory Comput., 20, 7990, 2024), Ti 2p₃/₂ at 465.4 eV in TiCl₄ (as given in Kahk, Faraday Discuss., 236, 364, 2022) and N 1s at 405.56 eV in NH₃ (as given in Huang, J. Chem. Theory Comput., 20, 7990, 2024). A shift uses no measured value. Bader charges are our DFT code's, in r²SCAN, without the hole. Atoms keep their numbers in the clean stack. A depth counts from the plane that divides two layers, which an interface's own atoms can lie on either side of. Added atoms follow the last. A change is an atom's binding energy with the defect, less its own in the clean stack. Places in Å count from the defect's centre, with z across the layers.", "mean_lines_of_the_clean_stack": [{"line": "Ti 2p", "layer": "electrode", "inner_atoms": 13, "of_which_a_hole_counts_in_the_mean": 1, "shift_eV": "the zero", "Ti 2p₃/₂ binding energy from the Fermi level, eV": {"r²SCAN": 455.18, "LAK": 455.05, "PBEsol": 455.61}, "standard_deviation_of_their_initial_state_shifts_in_PBEsol_eV": 0.02}, {"line": "N 1s", "layer": "electrode", "inner_atoms": 13, "of_which_a_hole_counts_in_the_mean": 1, "shift_eV": "the zero", "N 1s binding energy from the Fermi level, eV": {"r²SCAN": 397.13, "LAK": 397.06, "PBEsol": 397.37}, "standard_deviation_of_their_initial_state_shifts_in_PBEsol_eV": 0.02}, {"line": "O 1s", "layer": "amorphous Al₂O₃", "inner_atoms": 29, "of_which_a_hole_counts_in_the_mean": 2, "shift_eV": "the zero", "O 1s binding energy from the Fermi level, eV": {"r²SCAN": 532.75, "LAK": 532.85, "PBEsol": 532.59}, "standard_deviation_of_their_initial_state_shifts_in_PBEsol_eV": 0.36, "part of the line that is screening by the other layers, in the continuum model, eV": -0.51}], "the_same_atoms_in_the_clean_stack": [{"atom": "Ti72", "place": "4.2 Å into the electrode from the electrode's outer plane at interface 1", "bonds_angstrom": {"N90": 2.075, "N61": 2.113, "N60": 2.114, "N69": 2.119, "N68": 2.119, "N38": 2.146}, "bader_charge": 1.84, "Ti 2p shift, eV": {"r²SCAN": -0.06, "LAK": -0.06, "PBEsol": -0.05}, "parts_of_PBEsol's_shift_eV": {"initial_state": -0.02, "final_state": -0.03}, "Ti 2p₃/₂ binding energy from the Fermi level, eV": {"r²SCAN": 455.12, "LAK": 454.99, "PBEsol": 455.56}}, {"atom": "N31", "place": "2.1 Å into the electrode from the electrode's outer plane at interface 2", "bonds_angstrom": {"Ti43": 2.107, "Ti34": 2.108, "Ti35": 2.112, "Ti42": 2.113, "Ti13": 2.121, "Ti65": 2.127}, "bader_charge": -1.84, "N 1s shift, eV": {"r²SCAN": 0.11, "LAK": 0.12, "PBEsol": 0.09}, "parts_of_PBEsol's_shift_eV": {"initial_state": 0.05, "final_state": 0.04}, "N 1s binding energy from the Fermi level, eV": {"r²SCAN": 397.24, "LAK": 397.18, "PBEsol": 397.46}}], "with_the_defect": [{"place": "4.2 Å into the electrode from the electrode's outer plane at interface 1", "new_bonds_angstrom": {"Ti42–O301": 2.16, "Ti64–O301": 2.2, "Ti65–O301": 2.2, "Ti71–O301": 2.2, "Ti72–O301": 2.2, "Ti94–O301": 2.17}, "atoms_with_a_hole": [{"atom": "O301", "which": "added", "place": "4.2 Å into the electrode from the electrode's outer plane at interface 1", "bonds_angstrom": {"Ti42": 2.156, "Ti94": 2.17, "Ti64": 2.199, "Ti65": 2.201, "Ti71": 2.202, "Ti72": 2.205}, "bader_charge": -1.46, "O 1s shift, eV": {"r²SCAN": -1.29, "LAK": -1.4, "PBEsol": -1.08}, "parts_of_PBEsol's_shift_eV": {"initial_state": 0.77, "final_state": -1.85}, "O 1s binding energy from the Fermi level, eV": {"r²SCAN": 531.46, "LAK": 531.45, "PBEsol": 531.51}}, {"atom": "Ti72", "which": "bonded to the added O", "place": "4.2 Å into the electrode from the electrode's outer plane at interface 1", "bonds_angstrom": {"N69": 2.031, "N90": 2.073, "N61": 2.109, "N68": 2.12, "N38": 2.137, "O301": 2.205}, "bader_charge": 1.83, "Ti 2p shift, eV": {"r²SCAN": -0.09, "LAK": -0.1, "PBEsol": -0.07}, "parts_of_PBEsol's_shift_eV": {"initial_state": 0.02, "final_state": -0.09}, "Ti 2p₃/₂ binding energy from the Fermi level, eV": {"r²SCAN": 455.08, "LAK": 454.95, "PBEsol": 455.53}, "change_eV": {"r²SCAN": -0.03, "LAK": -0.04, "PBEsol": -0.02}, "parts_of_PBEsol's_change_eV": {"initial_state": 0.04, "final_state": -0.06}}, {"atom": "N31", "which": "3.0 Å from the defect's centre", "place": "2.1 Å into the electrode from the electrode's outer plane at interface 2", "bonds_angstrom": {"Ti43": 2.097, "Ti34": 2.099, "Ti42": 2.105, "Ti35": 2.108, "Ti13": 2.12, "Ti65": 2.121}, "bader_charge": -1.85, "N 1s shift, eV": {"r²SCAN": 0.21, "LAK": 0.22, "PBEsol": 0.19}, "parts_of_PBEsol's_shift_eV": {"initial_state": 0.12, "final_state": 0.07}, "N 1s binding energy from the Fermi level, eV": {"r²SCAN": 397.34, "LAK": 397.28, "PBEsol": 397.55}, "change_eV": {"r²SCAN": 0.1, "LAK": 0.1, "PBEsol": 0.09}, "parts_of_PBEsol's_change_eV": {"initial_state": 0.07, "final_state": 0.02}}], "near_atoms_angstrom": {"O301": [0.0, 0.0, 0.0], "Ti42": [0.0, 0.01, -2.16], "Ti94": [0.0, -0.01, 2.17], "Ti64": [2.16, 0.43, -0.04], "Ti65": [-0.43, 2.16, 0.0], "Ti71": [0.44, -2.16, 0.03], "Ti72": [-2.16, -0.43, 0.0], "N90": [-2.07, -0.41, 2.07], "N37": [0.42, -2.07, -2.07], "N83": [-0.41, 2.07, 2.09], "N68": [-1.65, -2.48, 0.02], "N59": [2.49, -1.65, -0.01], "N82": [2.07, 0.42, 2.11], "N54": [1.65, 2.49, -0.03], "N31": [-0.42, 2.07, -2.12], "N61": [-2.49, 1.66, -0.03], "N89": [0.41, -2.07, 2.13]}, "PBEsol's initial-state changes of the near atoms' lines, with no hole, eV": {"Ti42 2p": 0.02, "Ti94 2p": 0.0, "Ti64 2p": 0.03, "Ti65 2p": 0.03, "Ti71 2p": 0.03, "Ti72 2p": 0.04, "N90 1s": 0.04, "N37 1s": 0.07, "N83 1s": 0.04, "N68 1s": 0.04, "N59 1s": 0.05, "N82 1s": 0.04, "N54 1s": 0.04, "N31 1s": 0.07, "N61 1s": 0.04, "N89 1s": 0.05}}], "agreement_of_the_functionals_on_the_changes": {"margin": 0.1, "all methods": {"on_each_atom's_sign": {"agree": 0, "disagree": 0, "too_close_to_tell": 2}, "on_each_pair's_order": {"agree": 1, "disagree": 0}}, "LAK against r²SCAN": {"on_each_atom's_sign": {"agree": 0, "disagree": 0, "too_close_to_tell": 2}, "on_each_pair's_order": {"agree": 1, "disagree": 0}, "mean_difference": -0.005, "mean_absolute_difference_as_percent_of_the_mean_size": null, "mean_absolute_difference_in_changes_between_atoms_as_percent_of_their_mean_size": 7.7}, "PBEsol against r²SCAN": {"on_each_atom's_sign": {"agree": 0, "disagree": 0, "too_close_to_tell": 2}, "on_each_pair's_order": {"agree": 1, "disagree": 0}, "mean_difference": 0.0, "mean_absolute_difference_as_percent_of_the_mean_size": null, "mean_absolute_difference_in_changes_between_atoms_as_percent_of_their_mean_size": 15.4}}, "median minutes for one hole on 32 CPUs, with each functional starting from the last one's orbitals": {"PBEsol": 10.1, "r²SCAN": 5.3, "LAK": 5.5}, "run_times": ["single points of the ground state in VASP, in PBEsol, then r²SCAN, then LAK, 2 runs (300 atoms): 986 to 1,849 s each on 32 vCPUs (Intel Xeon).", "single points with a core hole in VASP, in PBEsol, then r²SCAN, then LAK, 10 runs (300 atoms): 761 to 1,697 s each on 32 vCPUs (AMD EPYC, Intel Xeon)."]}